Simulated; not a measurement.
{"formula": "Tl3In(AsO4)2", "space_group": "C2/m", "property": "orbital make-up of the electronic states", "method": {"name": "r²SCAN, with Löwdin's projections of the states", "program": "our DFT code", "known_error": "In our tests on 61 crystals, our DFT code and VASP agreed within 0.05 eV on a centre and 1 point on a share nine times in ten, but another choice of orbitals often changes a share by 10 to 60% of itself, and typically moves a centre by 0.1 eV, or by 0.3 for an early metal's d and 0.7 for a metal's p."}, "notes": ["Our DFT code projects the states on free atoms' orbitals, made orthogonal by Löwdin's method, and our own script averages over energy, so counts and shares are approximate.", "A shell's centre is the mean energy of the middle 80% of its filled states, over all its element's atoms, and its marks are the means around their 10% and 90% points. Its count includes its share of the bonds, so a formally empty shell has one too.", "What a shell has below the lowest energy that is counted, as in the 2s bands of N, O and F, is left out, so its count can be short.", "Energies are from the valence-band top, and states are counted down to −12 eV, or −17 for Tl 6s, In 5s and As 4s. A shell may have gaps between its marks, so its centre is a mean and needn't be a level. Weight in a distant band can pull a mark far out, and the centre too.", "The shares of the highest filled and the lowest empty state are means over any states that are degenerate with them. Those within 0.3 eV can differ, since a flatter band nearby can outweigh that state.", "The rest of the states lies in shells that aren't named, such as most elements' outer s, or in no orbital, as between the atoms.", "These states are calculated without spin–orbit coupling, which would split In 5p and Tl 6p.", "The remaining notes are on the crystal's structure and ground state.", "The gap in r²SCAN is typically 20 to 30% too narrow, by our tests.", "With spin–orbit coupling a gap in r²SCAN is usually too narrow, so it needn't be nearer the real one than the gap without."], "structure": {"cell": {"a": 9.388, "b": 5.774, "c": 8.405, "beta": 90.59}, "sites": [["Tl", "2a", 0, 0, 0], ["Tl", "4i", 0.3097, 0, 0.7932], ["In", "2c", 0, 0, 0.5], ["As", "4i", 0.3467, 0, 0.3153], ["O", "4i", 0.2294, 0, 0.4655], ["O", "4i", 0.2662, 0, 0.1369], ["O", "8j", 0.0426, 0.2634, 0.6779]], "relaxed_in": "r²SCAN", "starting_structure": "a calculated one, made by putting other elements into a structure from the Materials Project or the Crystallography Open Database and relaxing it with the learned potential PET-OMat"}, "values": {"filled_shells": {"Tl 6s": {"electrons_per_atom": 1.8, "centre_eV": -2.99, "lower_mark_eV": -5.4, "upper_mark_eV": -0.3}, "Tl 6p": {"electrons_per_atom": 0.6, "centre_eV": -3.17, "lower_mark_eV": -5.6, "upper_mark_eV": -1.2}, "In 5s": {"electrons_per_atom": 0.5, "centre_eV": -6.08, "lower_mark_eV": -9.0, "upper_mark_eV": -2.9}, "In 5p": {"electrons_per_atom": 0.7, "centre_eV": -4.57, "lower_mark_eV": -7.8, "upper_mark_eV": -2.1}, "As 4s": {"electrons_per_atom": 0.5, "centre_eV": -8.6, "lower_mark_eV": -9.7, "upper_mark_eV": -7.3}, "As 4p": {"electrons_per_atom": 1.2, "centre_eV": -4.96, "lower_mark_eV": -6.1, "upper_mark_eV": -3.1}, "O 2p": {"electrons_per_atom": 4.9, "centre_eV": -2.63, "lower_mark_eV": -6.1, "upper_mark_eV": -0.9}}, "shares_within_0.3_eV_of_the_valence_band_top_percent": {"O 2p": 63, "Tl 6s": 33, "Tl 6p": 1, "the rest": 2}, "shares_within_0.3_eV_of_the_conduction_band_bottom_percent": {"Tl 6p": 67, "O 2p": 12, "In 5s": 3, "Tl 6s": 3, "As 4s": 2, "As 4p": 1, "In 5p": 1, "the rest": 10}, "shares_of_the_highest_filled_state_percent": {"O 2p": 64, "Tl 6s": 33, "Tl 6p": 1, "the rest": 2}, "shares_of_the_lowest_empty_state_percent": {"Tl 6p": 73, "O 2p": 11, "Tl 6s": 3, "As 4p": 2, "In 5s": 1, "the rest": 10}}, "ground_state": {"method": "r²SCAN", "program": "our DFT code", "energy_above_hull_meV_per_atom": 16, "magnetic_order": "none"}, "run_times": {"this_property": ["Our DFT code, r²SCAN single point with density of states (14 atoms, 75 k-points, 847-point k-mesh for the density of states): 32 s on 16 vCPUs (Intel Xeon)."]}}